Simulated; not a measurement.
{"formula": "PuIrIn5", "space_group": "P4/mmm", "property": "Bader charges", "method": {"name": "r²SCAN, with Bader's analysis of the density", "program": "our DFT code", "known_error": "In our tests on over 100 crystals, our DFT code's and VASP's mean charges of an element differed by 0.01 e in the median, and by about 0.3 e at most, in perchlorates, where our DFT code's match a calculation with all the electrons."}, "notes": ["Sites are numbered by element in the order of the structure's list, and are given only where an element's atoms differ by 0.05 e or more.", "A Bader charge is not an oxidation state: in a salt it's usually smaller, and in an alloy it also counts how the atoms share the space.", "Our own script averages the atoms' charges, and gives any maximum of the density on a bond between two like atoms of a non-metal or metalloid to those atoms.", "Electrons between the atoms, as in an electride, count as an atom's unless the density has a maximum there.", "The values leave out spin–orbit coupling.", "The remaining notes are on the crystal's structure and ground state.", "A partly filled 5f shell has several states in r²SCAN, and a calculation can end in one that is up to 0.1 eV per atom above the lowest, with another gap and another ranking of the magnetic orders. In our tests, r²SCAN's volumes for metals with moments on plutonium ran from 6% too small to 10% too large.", "The ground state's moments on plutonium are the spins alone, without the orbital moments that spin–orbit coupling brings. The real moments on plutonium, and their order, may be quite different, and in many such metals they vanish.", "DFT can miss strong correlation in the 5f bands of plutonium, so the real states at the Fermi level may be quite different.", "r²SCAN can give a metal moments that are too large, or that the real one lacks, and can choose the wrong order."], "caution": "The crystal's structure or ground state is in some doubt; see the notes after the results.", "values": {"mean_charges_e": {"Pu": 1.08, "Ir": -1.37, "In": 0.06}, "charges_of_unlike_sites_e": {"In1": -0.37, "In2": 0.17}, "mean_basin_volumes_Å3": {"Pu": 22.5, "Ir": 24.8, "In": 23.0}}, "structure": {"cell": {"a": 4.656, "c": 7.494}, "sites": [["Pu", "1a", 0, 0, 0], ["Ir", "1b", 0, 0, 0.5], ["In", "1c", 0.5, 0.5, 0], ["In", "4i", 0, 0.5, 0.3018]], "relaxed_in": "r²SCAN", "starting_structure": "a calculated one from the Alexandria database"}, "ground_state": {"method": "r²SCAN", "program": "our DFT code", "energy_above_hull_meV_per_atom": 0, "magnetic_order": "antiferromagnetic"}, "notes_on_the_results": {"notes": ["The remaining notes are on the crystal's structure and ground state.", "Spin–orbit coupling takes the ground state's density of states at the Fermi level from 0.52 to 0.69 per eV per atom. So large a change may come from a sharp peak, and is then unreliable."]}, "run_times": {"this_property": ["Our DFT code, r²SCAN single point with Bader charges (14 atoms, 288 k-points, spin-polarised): 29 s on 16 vCPUs (Intel Xeon)."]}}